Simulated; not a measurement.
{"formula": "AgCuAl2Te4", "space_group": "I-4", "property": "point defect", "of": {"defect": "Te vacancy"}, "method": {"name": "DD-RSH-CAM supercell at one k-point, with the atoms held where r²SCAN+rVV10 left them after a search in PBEsol, and corrected for its size", "program": "VASP 6.6.1, with our DFT code for the band gap and the permittivities, and pydefect 0.10.1 for the correction", "known_error": "Seven anion vacancies' levels were 0.2 eV from measured ones on average."}, "notes": ["Charges from +2 to −4 were calculated, in a supercell of 48 atoms whose images lie 11.5 Å apart. There, at one mean-value k-point, away from Γ, VASP relaxed 24 defect structures with PBEsol, and then, with r²SCAN+rVV10, the best at each charge that the defect held. A relaxation stops, often at its first step in the second functional, once it is predicted to gain under 4 meV more in the first or 8 meV in the second, and that gain is counted. One that runs out of steps may have up to 50 meV left. The size correction (after Kumagai and Oba) uses a static permittivity of 9.7 to 9.9 by axis.", "The remaining notes are on the crystal's structure and ground state.", "r²SCAN+rVV10 puts Cu's and Ag's filled d levels too high, so such a compound's gap is typically 0.6 to 1.1 eV too narrow, and can close.", "With spin–orbit coupling a gap in r²SCAN+rVV10 is usually too narrow, so it needn't be nearer the real one than the gap without."], "caution": "Some of these results are doubtful; see the notes after them.", "structure": {"cell": {"a": 6.16, "c": 12.05}, "sites": [["Ag", "2a", 0, 0, 0], ["Cu", "2c", 0, 0.5, 0.25], ["Al", "2b", 0, 0, 0.5], ["Al", "2d", 0, 0.5, 0.75], ["Te", "8g", 0.2372, 0.2445, 0.3692]], "relaxed_in": "r²SCAN+rVV10", "starting_structure": "a calculated one from the Open Quantum Materials Database"}, "values": {"host_band_gap_eV": 2.55, "stable_charges": [2, 0, -1, -2], "transition_levels": [{"charges": "+2/0", "above_valence_band_eV": 0.46, "below_conduction_band_eV": 2.08}, {"charges": "0/-1", "above_valence_band_eV": 1.37, "below_conduction_band_eV": 1.18}, {"charges": "-1/-2", "above_valence_band_eV": 1.77, "below_conduction_band_eV": 0.77}]}, "ground_state": {"method": "r²SCAN+rVV10", "program": "our DFT code", "energy_above_hull_meV_per_atom": 7, "magnetic_order": "none"}, "notes_on_the_results": {"notes": ["VASP then ran DD-RSH-CAM on seven of the defect's structures and on the perfect cell, with the atoms held. Those are the states that were stable in r²SCAN or might become so, and the hybrid hasn't tested any other charge. The valence-band top is the perfect cell's highest level, moved by r²SCAN's step from its k-point to the true top, and the gap of 2.5 eV is DD-RSH-CAM's by our DFT code. These values leave out spin–orbit coupling, which narrows the ground state's gap by 0.14 eV. DD-RSH-CAM's share of exact exchange falls from 100% at short range to 12% at long range, which is the inverse of the crystal's electronic permittivity, and is half way between at 0.4 Å. In our tests DD-RSH-CAM gives Cu₂O its measured gap, but makes those of CuCl, CuBr and CuI 0.5 to 0.8 eV too wide.", "As the Fermi level rises through the gap, the defect's charge goes from +2 to 0, then −1, then −2. (+2/0) lies 0.46 eV above the valence-band top and 2.08 eV below the conduction-band bottom. It takes more than one electron at once (negative U), and there the charge +1 lies 0.72 eV higher. (0/−1) lies 1.37 eV above the valence-band top and 1.18 eV below the conduction-band bottom. (−1/−2) lies 1.77 eV above the valence-band top and 0.77 eV below the conduction-band bottom.", "Counting from the valence-band top, the study from r²SCAN+rVV10's energies, in HSE06's gap of 2.1 eV, has (+2/0) at 0.11 eV; (0/−1) at 1.24 eV; (−1/−2) at 1.64 eV. That puts (+2/0) 2.01 eV, (0/−1) 0.88 eV and (−1/−2) 0.49 eV below HSE06's conduction-band bottom.", "At a charge of +2, one Al atom nearby moves 1.2 Å away from the site, and then has 3 Te at 2.56 to 2.61 Å and 1 Ag at 2.82 Å, while one other Al atom moves 1.0 Å away from the site. At a charge of 0, one Ag atom nearby moves 2.7 Å, into the empty site, and then has 2 Al at 2.59 Å and 1 Cu at 2.74 Å. At a charge of −1, with one unpaired electron and 69% of the atoms' spin on one Ag, two Al and two Te, one Ag atom nearby moves 2.7 Å, into the empty site, and then has 2 Al at 2.50 to 2.53 Å and 1 Cu at 2.73 Å. At a charge of −2, one Ag atom nearby moves 2.3 Å, into the empty site, and then has 2 Al at 2.45 to 2.57 Å and 1 Cu at 2.56 Å.", "At a charge of 0, −1 and −2 it has in effect become Ag on Te's site beside a vacancy of Ag. No barrier to that change was calculated, so a plain vacancy may persist, with other levels. Only the nearest neighbours are listed, so longer bonds may be left out."]}, "run_times": {"this_property": ["Our DFT code, r²SCAN DFPT permittivity and Born charges with their ground state (8 atoms, 75 k-points, 6×6×6 k-mesh for the density and further k-points of its own for the field's response): 44 s on 16 vCPUs (AMD EPYC).", "Our DFT code, RPA@r²SCAN dielectric matrix at one q-point with its ground state (8 atoms, 4 k-points, 954 empty bands, 150 eV screening cutoff): 47 s on 16 vCPUs (Intel Xeon).", "Our DFT code, DD-RSH-CAM single point (8 atoms, 4×4×4 k-mesh): 53 s on 16 vCPUs (AMD EPYC).", "Our DFT code, DD-RSH-CAM's screened stand-in single point with band energies (8 atoms, 4×4×4 k-mesh, bands at 2 k-points): 78 s on 16 vCPUs (AMD EPYC).", "Our DFT code, r²SCAN single point, 2 runs (8 atoms): 10 s (36 k-points) and 19 s (200 k-points) on 4 vCPUs (AMD EPYC).", "Our DFT code, r²SCAN single point with band energies, 3 runs (8 atoms): from 14 s (36 k-points, bands at 18 k-points) to 20 s (36 k-points, bands at 62 k-points) on 4 vCPUs (AMD EPYC), summing to 48 s.", "Our DFT code, HSE06 single point with band energies (8 atoms, 4×4×4 k-mesh, bands at 2 k-points): 80 s on 16 vCPUs (AMD EPYC).", "Our DFT code, r²SCAN DFPT Γ-point phonons, permittivity and Born charges with their ground state (8 atoms, 75 k-points, 6×6×6 k-mesh for the density and further k-points of its own for the field's response): 62 s on 16 vCPUs (AMD EPYC).", "pydefect, finite-size charge corrections, 32 runs: 2 to 3 s each on 4 vCPUs, summing to 67 s.", "Its runs, timed or not, include those on the perfect crystal, and the semilocal search for the defect's structures."]}}